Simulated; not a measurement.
{"formula": "TiTa4Nb", "space_group": "P-3m1", "property": "magnetic ground state among collinear orders", "method": {"name": "r²SCAN", "program": "dft", "known_error": "On metals with no moment on V to Ni or in an f shell in our tests, it told rightly whether a magnet has a net moment or is an antiferromagnet in 4 of 7, gave moments to 7 of 18 that have no magnetic order, and made weak magnets' moments several times too large. Its competing phases and elements may have used any of our builds. Put on one zero, their energies agreed within 0.13 meV per atom in nine of ten, but about one magnetic run in fifty ended in another state."}, "notes": ["The moments are spins alone, and a site's is that within a sphere whose radius is about 0.4 of its atom's shortest bond.", "A label such as Ta1 counts that element's sites, in the structure's order.", "The values with spin–orbit coupling rest on a further run, with no atom moved and the spins started along c. All the others leave it out.", "The polarisation is averaged over about 0.1 eV."], "caution": "Some of these results are doubtful; see the notes after them.", "structure": {"cell": {"a": 4.646, "c": 5.739}, "sites": [["Ti", "1a", 0, 0, 0], ["Ta", "2d", "1/3", "2/3", 0.158], ["Ta", "2d", "1/3", "2/3", 0.6661], ["Nb", "1b", 0, 0, 0.5]], "relaxed_in": "r²SCAN", "starting_structure": "a calculated one from the Alexandria database"}, "values": {"magnetic_order": "ferromagnetic", "kind_of_order_is_decided_in_this_method": false, "net_moment_μB_per_formula_unit": 0.73, "magnetisation_T": 0.079, "site_moments_μB": {"Ti": 0.54, "Ta1": 0.04, "Ta2": -0.09, "Nb": 0.11}, "spin_polarisation_at_fermi_level_percent": 3, "with_spin_orbit": {"sizes_of_spin_moments_μB": {"Ti": 0.5}, "net_spin_moment_μB_per_formula_unit": 0.67}, "without_it_on_the_same_k_points": {"sizes_of_spin_moments_μB": {"Ti": 0.53}, "net_spin_moment_μB_per_formula_unit": 0.72}, "list_of_orders": [{"order": "parallel spins", "energy_meV_per_magnetic_atom": 0}, {"order": "spins opposed in all of the Ti–Ti pairs at 5.74 Å (0.4 μB on Ti)", "energy_meV_per_magnetic_atom": 3.6}, {"order": "no moments", "energy_meV_per_magnetic_atom": 6.3}]}, "ground_state": {"method": "r²SCAN", "program": "dft", "energy_above_hull_meV_per_atom": 40}, "notes_on_the_results": {"notes": ["By their coarse meshes of k-points, the list's energies can be several meV off.", "The magnetic order is undecided, since the lowest states are too close to rank with confidence. One of them has opposed spins and no net moment, and the values are for another. DFT often gives a metal weak moments that the real one lacks, so this one's may not be real.", "This is the lowest state found from five collinear starts. The list's distances and energies, per Ti, are from rougher runs with fewer k-points, on the structure relaxed from parallel spins. With the two compared states relaxed and with the full k-points, the best other state lies 2.5 meV per Ti higher."]}}